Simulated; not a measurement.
{"formula": "CoSbS", "space_group": "Pbca", "property": "point defect", "of": {"defect": "Co vacancy"}, "method": {"name": "r²SCAN supercell at one k-point, searched from several starting structures in PBEsol, corrected for its size, and set against HSE06's band edges", "program": "VASP 6.6.1, with our DFT code for the band edges and the permittivity, and pydefect 0.10.1 for the correction"}, "notes": ["Charges from +3 to −3 were calculated, in a supercell of 96 atoms whose images lie 11.8 Å apart. There, at one mean-value k-point, away from Γ, VASP relaxed 15 defect structures with PBEsol, and then, with r²SCAN, the best at each charge that the defect held. A relaxation stops, often at its first step in the second functional, once it is predicted to gain under 4 meV more in the first or 8 meV in the second, and that gain is counted. One that runs out of steps may have up to 50 meV left. The size correction (after Kumagai and Oba) uses a static permittivity of 25 to 29 by axis.", "This method has missed carriers that trap themselves on low-spin Co in its oxides, so it may miss one on Co here, and a level near a band edge may in truth be deeper.", "Two or more of the vacancy's holes can bond the anions around it in many ways, and the search began from few of those. In our tests on cations' vacancies a wider one lowered some states by over 1 eV, and changed the stable charges of 25 of 38, mostly by adding a positive one low in the gap. So at the charges that hold that many holes the energy may be too high, and a stable charge or a level may be missing or wrong."], "caution": "Some of these results are doubtful; see the notes after them.", "structure": {"cell": {"a": 5.845, "b": 5.924, "c": 11.669}, "sites": [["Co", "8c", 0.0152, 0.1801, 0.1401], ["Sb", "8c", 0.1297, 0.1916, 0.9305], ["S", "8c", 0.1254, 0.5563, 0.1859]], "relaxed_in": "r²SCAN", "starting_structure": "a calculated one from the Materials Project"}, "values": {"host_band_gap_eV": 1.0, "stable_charges": [0, -1], "further_charges_may_be_stable": true, "transition_levels": [{"charges": "0/-1", "above_valence_band_eV": 0.18, "below_conduction_band_eV": 0.81, "kind": "probably a shallow acceptor"}], "formation_energy_with_fermi_level_at_valence_band_top_eV": {"0": 1.91, "-1": 2.09}, "formation_energy_with_fermi_level_in_mid_gap_eV": 1.59, "growth_for_these_energies": {"favours_the_defect": "most", "chemical_potentials_from_elements_at_0_K_eV": {"Co": -0.57}, "in_equilibrium_with": ["the phases into which the crystal would decompose, in its place", "elemental Sb", "solid CoSb₃ from the Materials Project"]}, "unpaired_electrons": {"0": 1, "-1": 0}}, "ground_state": {"method": "r²SCAN", "program": "our DFT code", "energy_above_hull_meV_per_atom": 50, "magnetic_order": "none"}, "notes_on_the_results": {"notes": ["Aligned by the mean electrostatic potential, HSE06's valence-band top lies 0.30 eV below r²SCAN's, and its conduction-band bottom 0.22 eV above r²SCAN's, whose gap is 0.48 eV with the supercell's settings. These values leave out spin–orbit coupling, which hardly changes the ground state's gap. Unless it is said below, a deep level stays put while those edges move, so its depth changes by that edge's shift.", "At a charge of 0 the hole has a wide orbital made of the band's own states, so that hole's energy is counted from the valence-band top, and moves with it from r²SCAN to HSE06.", "At a charge of 0, with one unpaired electron and 62% of the atoms' spin on six Co, one Sb and one S, its 3 nearest S (at first 2.29 to 2.38 Å away) move about 0.1 Å outwards, and its 3 nearest Sb (at first 2.50 to 2.54 Å away) move by under 0.05 Å on average. At a charge of −1, its 3 nearest S (at first 2.29 to 2.38 Å away) move about 0.1 Å outwards, and its 3 nearest Sb (at first 2.50 to 2.54 Å away) move about 0.05 Å inwards.", "These energies put the crystal 43 meV per atom above its competing phases of other formulas, so it is taken as level with them, which narrows the chemical potentials' range or fixes them.", "The following capture's numbers are only for information, and aren't settled, since a carrier has a wide orbital, which so small a cell confines. At a charge of 0 the defect can capture an electron from the conduction-band bottom, which frees 0.81 eV. The atoms then move, by 1.3 amu^½ Å in mass-weighted distance, and give 0.07 eV to phonons, so the emission peaks at 0.75 eV. They relax too little within the cell for the phonons' energy to be told from noise, but by a classical estimate the band is 0.14 eV wide at half its height at 300 K. As it came, that energy is 26 meV, for a Huang–Rhys factor of 2.6, which is only for information. The two states' parabolas cross 2.1 eV up, which is the classical barrier to capture without light. Any error in HSE06's gap passes into these energies.", "These further numbers aren't settled. States at a charge of +1 and −2 aren't counted, since a carrier is too loosely held for this method to be trusted on its energy. If they are counted, then by r²SCAN's own states, at +1, 0, −1, −2 and −3, (+1/0) lies 0.00 eV above the valence-band top, and (−1/−2) lies 0.00 eV below the conduction-band bottom. A carrier in a wide orbital is counted from its band edge there, and moves with it from r²SCAN to HSE06. The energy of so spread an electron depends on the cell. At its one k-point, the perfect crystal's lowest empty level lies 0.16 eV above the conduction-band bottom. The energy of so spread a hole depends on the cell. At its one k-point, the perfect crystal's highest filled level lies 0.19 eV below the valence-band top.", "These numbers aren't settled, and are only for information. With the Fermi level at the valence-band top, the formation energy came out at 4.37 eV at a charge of −3.", "The level (0/−1) is probably shallow, since nearly all of its depth is the correction for the cell's size. HSE06 may make the gap of a non-magnetic compound of Co far too wide, as it does pyrite's by over 1 eV, so levels may lie nearer one edge or both than is given. The edges' error also passes into the formation energies of charged states, and of those with a shallow or localised carrier.", "The remaining notes are on the crystal's structure and ground state.", "The crystal lies 50 meV per atom above another structure of this formula, a measured one (COD 9004094) in space group Pbca too but with its atoms arranged differently.", "In r²SCAN, a gap as narrow as this crystal's is often half the real one, or less."], "on_the_method": {"known_error": "This sort of defect wasn't checked systematically, but donors' levels deeper than 0.1 eV were 0.4 eV from measured ones on average, and anion vacancies' 0.6 eV; formation energies were 0.5 eV off for Schottky and Frenkel pairs, nearly all in halides, and a like calculation of neutral oxygen vacancies was 0.8 eV off."}}, "run_times": {"this_property": ["Our DFT code, r²SCAN single point (24 atoms, 24 k-points): 30 s on 4 vCPUs (Intel Xeon).", "Our DFT code, HSE06 single point with band energies (24 atoms, 75 k-points, bands at 8 k-points): 9.8 min on 32 vCPUs (Intel Xeon).", "Our DFT code, HSE06 single point (24 atoms, 75 k-points): 4.2 min on 32 vCPUs (Intel Xeon).", "Our DFT code, r²SCAN single point with band energies (24 atoms, 75 k-points, bands at 4 k-points): 44 s on 4 vCPUs (Intel Xeon).", "Our DFT code, r²SCAN DFPT Γ-point phonons, permittivity and Born charges with their ground state (24 atoms, 100 k-points, further k-points of its own for the field's response): 8.1 min on 16 vCPUs (Intel Xeon).", "pydefect, finite-size charge corrections, 19 runs: 1 to 4 s each on 4 vCPUs, summing to 43 s.", "Its runs, timed or not, include those on the perfect crystal, and any on an element, but not those behind its hull of competing phases."]}}